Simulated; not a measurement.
{"series": "Wet etching by water, with 3 further water molecules: Si(OH)–NHSiH₃, with NHSiH₃ or OSiH₃ on the centre", "what_changes": "the number of OSiH₃ groups on the centre", "about": "These values are gathered from the members' own records, and the series may have further members that aren't given here. A pair of members is compared in the methods that have both. The methods disagree on it if two put it in opposite orders, each by more than any stated margin, and it's otherwise too close to tell if one is within that margin. Signs are counted likewise. A percentage is null where the mean size is within the margin. Agreement between methods doesn't show that they're right.", "quantities": [{"quantity": "the free-energy barrier at 25 °C, in kJ/mol, as the largest rise from the separate reactants, their complex or an intermediate", "methods_and_checks": ["Each cluster is a free molecule, whose name gives the bond that breaks after a dash, or as atoms 1 and 2 of its SMILES, and one step's rate isn't a film's etch rate. The functionals' values are def2-TZVPD single points by PySCF 2.15.1, in SMD water unless another continuum is named, on B3LYP-D4's structures, which a learned potential proposed, and with B3LYP-D4's vibrations. Any CCSD(T) is Psi4 1.11's DLPNO, with MP2's correction to the basis limit and ωB97M-V's solvation. The separate reactants are the cluster alone, and the etchant with its waters, each at 1 mol/L but for water, which is pure. Every method's barrier is along the path whose top is the lowest found by ωB97M-V, though it may start from a minimum beside that path, and every method's highest free energy is on that same path, which needn't be the lowest by the other methods. These calculations missed their check against measurements. ωB97M-V's barriers are 13 kJ/mol (17%) off on average for molecules in water, and order 49 of 53 clearly different pairs rightly, but its differences are about as far off as the measured ones are large. Against films' etch rates it's 27 kJ/mol (30%) off for Si, Ge and their compounds, and 44 (54%) too low for metals' oxides. It orders only 24 of 35 clear pairs of films rightly, and wrongly makes nitride faster than silica in dilute HF, and Ge slower than Si in H₂O₂."], "members": [{"member": "Si(NHSiH₃)₂(OH)–NHSiH₃", "note": "Direct.", "ωB97M-V": 100.0, "PBE0-D3(BJ)": 100.4, "r²SCAN-D4": 91.6, "LC-ωPBE-D3(BJ)": 101.8, "CCSD(T)": 111.1, "ωB97M-V in C-PCM": 106.6}, {"member": "Si(NHSiH₃)(OSiH₃)(OH)–NHSiH₃", "note": "Associative.", "ωB97M-V": 86.7, "PBE0-D3(BJ)": 79.6, "r²SCAN-D4": 71.7, "LC-ωPBE-D3(BJ)": 84.6, "ωB97M-V in C-PCM": 94.4}, {"member": "Si(OSiH₃)₂(OH)–NHSiH₃", "note": "Associative.", "ωB97M-V": 83.1, "PBE0-D3(BJ)": 76.5, "r²SCAN-D4": 67.8, "LC-ωPBE-D3(BJ)": 81.2, "ωB97M-V in C-PCM": 92.1}], "agreement": {"margin": 4.0, "all methods": {"on_each_member's_sign": {"agree": 3, "disagree": 0}, "on_each_pair's_order": {"agree": 2, "disagree": 0, "too_close_to_tell": 1}}, "PBE0-D3(BJ) against ωB97M-V": {"on_each_member's_sign": {"agree": 3, "disagree": 0}, "on_each_pair's_order": {"agree": 2, "disagree": 0, "too_close_to_tell": 1}, "mean_difference": -4.43, "mean_absolute_difference_as_percent_of_the_mean_size": 5.2, "mean_absolute_difference_in_changes_between_members_as_percent_of_their_mean_size": 44.4}, "r²SCAN-D4 against ωB97M-V": {"on_each_member's_sign": {"agree": 3, "disagree": 0}, "on_each_pair's_order": {"agree": 2, "disagree": 0, "too_close_to_tell": 1}, "mean_difference": -12.9, "mean_absolute_difference_as_percent_of_the_mean_size": 14.3, "mean_absolute_difference_in_changes_between_members_as_percent_of_their_mean_size": 40.8}, "LC-ωPBE-D3(BJ) against ωB97M-V": {"on_each_member's_sign": {"agree": 3, "disagree": 0}, "on_each_pair's_order": {"agree": 2, "disagree": 0, "too_close_to_tell": 1}, "mean_difference": -0.733, "mean_absolute_difference_as_percent_of_the_mean_size": 2.1, "mean_absolute_difference_in_changes_between_members_as_percent_of_their_mean_size": 23.1}, "ωB97M-V in C-PCM against ωB97M-V": {"on_each_member's_sign": {"agree": 3, "disagree": 0}, "on_each_pair's_order": {"agree": 2, "disagree": 0, "too_close_to_tell": 1}, "mean_difference": 7.77, "mean_absolute_difference_as_percent_of_the_mean_size": 8.6, "mean_absolute_difference_in_changes_between_members_as_percent_of_their_mean_size": 14.2}}}, {"quantity": "the path's highest free energy above the separate reactants at 25 °C, in kJ/mol", "methods_and_checks": ["Each cluster is a free molecule, whose name gives the bond that breaks after a dash, or as atoms 1 and 2 of its SMILES, and one step's rate isn't a film's etch rate. The functionals' values are def2-TZVPD single points by PySCF 2.15.1, in SMD water unless another continuum is named, on B3LYP-D4's structures, which a learned potential proposed, and with B3LYP-D4's vibrations. Any CCSD(T) is Psi4 1.11's DLPNO, with MP2's correction to the basis limit and ωB97M-V's solvation. The separate reactants are the cluster alone, and the etchant with its waters, each at 1 mol/L but for water, which is pure. Every method's barrier is along the path whose top is the lowest found by ωB97M-V, though it may start from a minimum beside that path, and every method's highest free energy is on that same path, which needn't be the lowest by the other methods. These calculations missed their check against measurements. ωB97M-V's barriers are 13 kJ/mol (17%) off on average for molecules in water, and order 49 of 53 clearly different pairs rightly, but its differences are about as far off as the measured ones are large. Against films' etch rates it's 27 kJ/mol (30%) off for Si, Ge and their compounds, and 44 (54%) too low for metals' oxides. It orders only 24 of 35 clear pairs of films rightly, and wrongly makes nitride faster than silica in dilute HF, and Ge slower than Si in H₂O₂."], "members": [{"member": "Si(NHSiH₃)₂(OH)–NHSiH₃", "ωB97M-V": 100.0, "PBE0-D3(BJ)": 100.4, "r²SCAN-D4": 91.6, "LC-ωPBE-D3(BJ)": 101.8, "CCSD(T)": 111.1, "ωB97M-V in C-PCM": 106.6}, {"member": "Si(NHSiH₃)(OSiH₃)(OH)–NHSiH₃", "ωB97M-V": 86.7, "PBE0-D3(BJ)": 79.6, "r²SCAN-D4": 71.7, "LC-ωPBE-D3(BJ)": 84.6, "ωB97M-V in C-PCM": 94.4}, {"member": "Si(OSiH₃)₂(OH)–NHSiH₃", "ωB97M-V": 83.1, "PBE0-D3(BJ)": 76.5, "r²SCAN-D4": 67.8, "LC-ωPBE-D3(BJ)": 81.2, "ωB97M-V in C-PCM": 92.1}], "agreement": {"margin": 4.0, "all methods": {"on_each_member's_sign": {"agree": 3, "disagree": 0}, "on_each_pair's_order": {"agree": 2, "disagree": 0, "too_close_to_tell": 1}}, "PBE0-D3(BJ) against ωB97M-V": {"on_each_member's_sign": {"agree": 3, "disagree": 0}, "on_each_pair's_order": {"agree": 2, "disagree": 0, "too_close_to_tell": 1}, "mean_difference": -4.43, "mean_absolute_difference_as_percent_of_the_mean_size": 5.2, "mean_absolute_difference_in_changes_between_members_as_percent_of_their_mean_size": 44.4}, "r²SCAN-D4 against ωB97M-V": {"on_each_member's_sign": {"agree": 3, "disagree": 0}, "on_each_pair's_order": {"agree": 2, "disagree": 0, "too_close_to_tell": 1}, "mean_difference": -12.9, "mean_absolute_difference_as_percent_of_the_mean_size": 14.3, "mean_absolute_difference_in_changes_between_members_as_percent_of_their_mean_size": 40.8}, "LC-ωPBE-D3(BJ) against ωB97M-V": {"on_each_member's_sign": {"agree": 3, "disagree": 0}, "on_each_pair's_order": {"agree": 2, "disagree": 0, "too_close_to_tell": 1}, "mean_difference": -0.733, "mean_absolute_difference_as_percent_of_the_mean_size": 2.1, "mean_absolute_difference_in_changes_between_members_as_percent_of_their_mean_size": 23.1}, "ωB97M-V in C-PCM against ωB97M-V": {"on_each_member's_sign": {"agree": 3, "disagree": 0}, "on_each_pair's_order": {"agree": 2, "disagree": 0, "too_close_to_tell": 1}, "mean_difference": 7.77, "mean_absolute_difference_as_percent_of_the_mean_size": 8.6, "mean_absolute_difference_in_changes_between_members_as_percent_of_their_mean_size": 14.2}}}, {"quantity": "the free energy of the whole reaction with the neutral reagent, between separate molecules with no explicit water at 25 °C, in kJ/mol", "methods_and_checks": ["Each cluster is a free molecule, whose name gives the bond that breaks after a dash, or as atoms 1 and 2 of its SMILES, and one step's rate isn't a film's etch rate. The functionals' values are def2-TZVPD single points by PySCF 2.15.1, in SMD water unless another continuum is named, on B3LYP-D4's structures, which a learned potential proposed, and with B3LYP-D4's vibrations. Any CCSD(T) is Psi4 1.11's DLPNO, with MP2's correction to the basis limit and ωB97M-V's solvation. The separate reactants are the cluster alone, and the etchant with its waters, each at 1 mol/L but for water, which is pure.", "Against eight measured equilibria, ωB97M-V's net reactions are 28 kJ/mol (109%) too favourable for the four in which HF replaces a borate's OH, and 6 (47%) off on average for the rest."], "members": [{"member": "Si(NHSiH₃)₂(OH)–NHSiH₃", "ωB97M-V": -36.5, "PBE0-D3(BJ)": -31.5, "r²SCAN-D4": -39.7, "LC-ωPBE-D3(BJ)": -28.9, "CCSD(T)": -36.4, "ωB97M-V in C-PCM": -41.7}, {"member": "Si(NHSiH₃)(OSiH₃)(OH)–NHSiH₃", "ωB97M-V": -36.0, "PBE0-D3(BJ)": -32.2, "r²SCAN-D4": -39.4, "LC-ωPBE-D3(BJ)": -29.6, "CCSD(T)": -36.0, "ωB97M-V in C-PCM": -40.9}, {"member": "Si(OSiH₃)₂(OH)–NHSiH₃", "ωB97M-V": -36.1, "PBE0-D3(BJ)": -32.4, "r²SCAN-D4": -39.0, "LC-ωPBE-D3(BJ)": -30.1, "CCSD(T)": -35.6, "ωB97M-V in C-PCM": -40.8}], "agreement": {"margin": 4.0, "all methods": {"on_each_member's_sign": {"agree": 3, "disagree": 0}, "on_each_pair's_order": {"agree": 0, "disagree": 0, "too_close_to_tell": 3}}, "PBE0-D3(BJ) against ωB97M-V": {"on_each_member's_sign": {"agree": 3, "disagree": 0}, "on_each_pair's_order": {"agree": 0, "disagree": 0, "too_close_to_tell": 3}, "mean_difference": 4.17, "mean_absolute_difference_as_percent_of_the_mean_size": 11.5, "mean_absolute_difference_in_changes_between_members_as_percent_of_their_mean_size": null}, "r²SCAN-D4 against ωB97M-V": {"on_each_member's_sign": {"agree": 3, "disagree": 0}, "on_each_pair's_order": {"agree": 0, "disagree": 0, "too_close_to_tell": 3}, "mean_difference": -3.17, "mean_absolute_difference_as_percent_of_the_mean_size": 8.7, "mean_absolute_difference_in_changes_between_members_as_percent_of_their_mean_size": null}, "LC-ωPBE-D3(BJ) against ωB97M-V": {"on_each_member's_sign": {"agree": 3, "disagree": 0}, "on_each_pair's_order": {"agree": 0, "disagree": 0, "too_close_to_tell": 3}, "mean_difference": 6.67, "mean_absolute_difference_as_percent_of_the_mean_size": 18.4, "mean_absolute_difference_in_changes_between_members_as_percent_of_their_mean_size": null}, "CCSD(T) against ωB97M-V": {"on_each_member's_sign": {"agree": 3, "disagree": 0}, "on_each_pair's_order": {"agree": 0, "disagree": 0, "too_close_to_tell": 3}, "mean_difference": 0.2, "mean_absolute_difference_as_percent_of_the_mean_size": 0.6, "mean_absolute_difference_in_changes_between_members_as_percent_of_their_mean_size": null}, "ωB97M-V in C-PCM against ωB97M-V": {"on_each_member's_sign": {"agree": 3, "disagree": 0}, "on_each_pair's_order": {"agree": 0, "disagree": 0, "too_close_to_tell": 3}, "mean_difference": -4.93, "mean_absolute_difference_as_percent_of_the_mean_size": 13.6, "mean_absolute_difference_in_changes_between_members_as_percent_of_their_mean_size": null}}}]}